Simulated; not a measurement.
{"formula": "Cu2Fe3V(PO4)6", "space_group": "P1", "property": "electric field gradients and quadrupole couplings", "method": {"name": "r²SCAN+U (U = 3 eV on Cu, 2.5 eV on Fe and 1 eV on V)", "program": "dft", "known_error": "In our tests on 74 crystals, none a known magnet or with a U, 83 quadrupole couplings lay typically 10% from the measured ones, but small ones can be far off, and in four salts with nearly degenerate d orbitals Fe's Mössbauer splittings were mostly 1.6 to 3 times too large."}, "notes": ["The gradients are for atoms at rest. Vzz is the tensor's principal value of largest size. A coupling is the size of eQVzz/h, for the isotope's tabulated quadrupole moment Q (Stone, IAEA, INDC(NDS)-0833, 2021). A site's number counts its element's sites in the structure's order.", "The gradients are those of the magnetic state, whose order, uneven filling of the orbitals or slight distortion can give a site a gradient or an asymmetry that the structure's symmetry forbids. Where it makes a site's atoms differ, the largest is given. An NQR line leaves out the hyperfine field of that order, which would split it.", "The remaining notes are on the crystal's structure and ground state.", "In our tests on ten oxides and oxychlorides of divalent Cu, the gap in r²SCAN with a U missed measured ones by 0.4 eV on average, and was from 1.0 too narrow to 0.4 too wide.", "r²SCAN+U can choose the wrong magnetic order, or give one to a crystal that really has none.", "Where Cu is beyond divalent, the gap and the moments can be false: r²SCAN with a U gave both to LaCuO₃, whose films are paramagnetic metals (Wang et al., arXiv:2504.07369, 2025).", "With a U, an order of the d orbitals can distort a crystal far more than it really does."], "caution": "Some of these results are doubtful; see the notes after them.", "structure": {"cell": {"a": 8.278, "b": 8.293, "c": 8.543, "alpha": 118.22, "beta": 92.13, "gamma": 118.2}, "sites": [["Cu", "1a", 0, 0, 0], ["Cu", "1a", 0.496, 0, 0.4964], ["Fe", "1a", 0.3628, 0.2893, 0.6448], ["Fe", "1a", 0.6394, 0.7075, 0.3463], ["Fe", "1a", 0.8578, 0.2897, 0.1463], ["V", "1a", 0.1408, 0.7032, 0.844], ["P", "1a", 0.0553, 0.785, 0.5305], ["P", "1a", 0.2482, 0.48, 0.0332], ["P", "1a", 0.4513, 0.1996, 0.2414], ["P", "1a", 0.5476, 0.7909, 0.7449], ["P", "1a", 0.7582, 0.5222, 0.964], ["P", "1a", 0.9456, 0.206, 0.463], ["O", "1a", 0.0225, 0.5674, 0.3863], ["O", "1a", 0.0819, 0.823, 0.7303], ["O", "1a", 0.0859, 0.2991, 0.0494], ["O", "1a", 0.1046, 0.1876, 0.524], ["O", "1a", 0.1711, 0.5887, 0.9674], ["O", "1a", 0.2495, 0.0151, 0.0767], ["O", "1a", 0.2535, 0.9669, 0.5505], ["O", "1a", 0.3211, 0.3734, 0.8858], ["O", "1a", 0.3753, 0.7962, 0.8169], ["O", "1a", 0.401, 0.6738, 0.2255], ["O", "1a", 0.4425, 0.1665, 0.405], ["O", "1a", 0.4815, 0.4172, 0.2971], ["O", "1a", 0.5073, 0.5672, 0.672], ["O", "1a", 0.5437, 0.8323, 0.5887], ["O", "1a", 0.6003, 0.3356, 0.7718], ["O", "1a", 0.6064, 0.172, 0.1698], ["O", "1a", 0.7021, 0.6551, 0.1164], ["O", "1a", 0.7416, 0.9652, 0.9094], ["O", "1a", 0.7456, 0.0422, 0.455], ["O", "1a", 0.8421, 0.4258, 0.0243], ["O", "1a", 0.8868, 0.8034, 0.493], ["O", "1a", 0.9186, 0.6946, 0.9288], ["O", "1a", 0.9375, 0.1757, 0.2729], ["O", "1a", 0.9956, 0.4414, 0.6234]], "relaxed_in": "r²SCAN+U (U = 3 eV on Cu, 2.5 eV on Fe and 1 eV on V)", "starting_structure": "a calculated one from the Materials Project"}, "values": {"sites": {"Cu1": {"Vzz_1e21_V_per_m2": -24.2, "asymmetry": 0.26, "Vzz_axis": "at 84° to its shortest bond (to O)", "isotope": "63Cu", "quadrupole_coupling_size_MHz": 129, "highest_NQR_line_MHz": 65.0}, "Cu2": {"Vzz_1e21_V_per_m2": -24.5, "asymmetry": 0.49, "Vzz_axis": "at 85° to its shortest bond (to O)", "isotope": "63Cu", "quadrupole_coupling_size_MHz": 130, "highest_NQR_line_MHz": 67.8}, "Fe1": {"Vzz_1e21_V_per_m2": -3.07, "asymmetry": 0.81}, "Fe2": {"Vzz_1e21_V_per_m2": 3.12, "asymmetry": 0.91}, "Fe3": {"Vzz_1e21_V_per_m2": 3.09, "asymmetry": 0.81}, "V": {"Vzz_1e21_V_per_m2": -4.19, "asymmetry": 0.64, "isotope": "51V", "quadrupole_coupling_size_MHz": 5.27, "highest_NQR_line_MHz": 1.08}, "P1": {"Vzz_1e21_V_per_m2": 2.34, "asymmetry": 0.4}, "P2": {"Vzz_1e21_V_per_m2": 4.31, "asymmetry": 0.69}, "P3": {"Vzz_1e21_V_per_m2": 1.79, "asymmetry": 0.23}, "P4": {"Vzz_1e21_V_per_m2": 4.3, "asymmetry": 0.3}, "P5": {"Vzz_1e21_V_per_m2": 3.16, "asymmetry": 0.46}, "P6": {"Vzz_1e21_V_per_m2": 4.49, "asymmetry": 0.28}, "O1": {"Vzz_1e21_V_per_m2": 9.44, "asymmetry": 0.1, "isotope": "17O", "quadrupole_coupling_size_MHz": 5.84, "highest_NQR_line_MHz": 1.75}, "O2": {"Vzz_1e21_V_per_m2": 9.13, "asymmetry": 0.46, "isotope": "17O", "quadrupole_coupling_size_MHz": 5.65, "highest_NQR_line_MHz": 1.63}, "O3": {"Vzz_1e21_V_per_m2": 10.3, "asymmetry": 0.79, "isotope": "17O", "quadrupole_coupling_size_MHz": 6.39, "highest_NQR_line_MHz": 1.75}, "O4": {"Vzz_1e21_V_per_m2": 10.1, "asymmetry": 0.18, "isotope": "17O", "quadrupole_coupling_size_MHz": 6.26, "highest_NQR_line_MHz": 1.87}, "O5": {"Vzz_1e21_V_per_m2": 9.34, "asymmetry": 0.15, "isotope": "17O", "quadrupole_coupling_size_MHz": 5.78, "highest_NQR_line_MHz": 1.73}, "O6": {"Vzz_1e21_V_per_m2": -9.96, "asymmetry": 0.88, "isotope": "17O", "quadrupole_coupling_size_MHz": 6.16, "highest_NQR_line_MHz": 1.66}, "O7": {"Vzz_1e21_V_per_m2": 9.99, "asymmetry": 0.74, "isotope": "17O", "quadrupole_coupling_size_MHz": 6.18, "highest_NQR_line_MHz": 1.71}, "O8": {"Vzz_1e21_V_per_m2": 9.75, "asymmetry": 0.31, "isotope": "17O", "quadrupole_coupling_size_MHz": 6.04, "highest_NQR_line_MHz": 1.78}, "O9": {"Vzz_1e21_V_per_m2": 10.2, "asymmetry": 0.2, "isotope": "17O", "quadrupole_coupling_size_MHz": 6.29, "highest_NQR_line_MHz": 1.87}, "O10": {"Vzz_1e21_V_per_m2": 9.24, "asymmetry": 0.65, "isotope": "17O", "quadrupole_coupling_size_MHz": 5.72, "highest_NQR_line_MHz": 1.6}, "O11": {"Vzz_1e21_V_per_m2": 9.99, "asymmetry": 0.72, "isotope": "17O", "quadrupole_coupling_size_MHz": 6.18, "highest_NQR_line_MHz": 1.71}, "O12": {"Vzz_1e21_V_per_m2": 10.3, "asymmetry": 0.13, "isotope": "17O", "quadrupole_coupling_size_MHz": 6.4, "highest_NQR_line_MHz": 1.91}, "O13": {"Vzz_1e21_V_per_m2": 9.78, "asymmetry": 0.28, "isotope": "17O", "quadrupole_coupling_size_MHz": 6.06, "highest_NQR_line_MHz": 1.79}, "O14": {"Vzz_1e21_V_per_m2": 9.76, "asymmetry": 0.79, "isotope": "17O", "quadrupole_coupling_size_MHz": 6.04, "highest_NQR_line_MHz": 1.65}, "O15": {"Vzz_1e21_V_per_m2": 9.49, "asymmetry": 0.46, "isotope": "17O", "quadrupole_coupling_size_MHz": 5.87, "highest_NQR_line_MHz": 1.7}, "O16": {"Vzz_1e21_V_per_m2": 9.84, "asymmetry": 0.14, "isotope": "17O", "quadrupole_coupling_size_MHz": 6.09, "highest_NQR_line_MHz": 1.82}, "O17": {"Vzz_1e21_V_per_m2": 10.1, "asymmetry": 0.24, "isotope": "17O", "quadrupole_coupling_size_MHz": 6.27, "highest_NQR_line_MHz": 1.86}, "O18": {"Vzz_1e21_V_per_m2": 10.1, "asymmetry": 0.78, "isotope": "17O", "quadrupole_coupling_size_MHz": 6.23, "highest_NQR_line_MHz": 1.71}, "O19": {"Vzz_1e21_V_per_m2": 9.93, "asymmetry": 0.9, "isotope": "17O", "quadrupole_coupling_size_MHz": 6.15, "highest_NQR_line_MHz": 1.65}, "O20": {"Vzz_1e21_V_per_m2": 10.0, "asymmetry": 0.16, "isotope": "17O", "quadrupole_coupling_size_MHz": 6.2, "highest_NQR_line_MHz": 1.85}, "O21": {"Vzz_1e21_V_per_m2": 10.5, "asymmetry": 0.06, "isotope": "17O", "quadrupole_coupling_size_MHz": 6.52, "highest_NQR_line_MHz": 1.95}, "O22": {"Vzz_1e21_V_per_m2": -9.86, "asymmetry": 0.84, "isotope": "17O", "quadrupole_coupling_size_MHz": 6.1, "highest_NQR_line_MHz": 1.66}, "O23": {"Vzz_1e21_V_per_m2": 9.64, "asymmetry": 0.59, "isotope": "17O", "quadrupole_coupling_size_MHz": 5.97, "highest_NQR_line_MHz": 1.69}, "O24": {"Vzz_1e21_V_per_m2": 10.1, "asymmetry": 0.33, "isotope": "17O", "quadrupole_coupling_size_MHz": 6.28, "highest_NQR_line_MHz": 1.85}}}, "ground_state": {"method": "r²SCAN+U", "program": "dft", "energy_above_hull_meV_per_atom": 49, "magnetic_order": "ferrimagnetic"}, "notes_on_the_results": {"notes": ["By Löwdin's projections, Cu1's d orbitals hold 9.21 electrons, and dxy + dx²−y² − (dxz + dyz)/2 − dz² is −0.73, with z along the axis of Vzz; Cu2's d orbitals hold 9.19 electrons, and dxy + dx²−y² − (dxz + dyz)/2 − dz² is −0.73, with z along the axis of Vzz. These counts move charge from anions to cations, so they compare only between sites with like neighbours, and to about 0.03 electron. A positive imbalance makes Vzz more positive, but uneven p orbitals, which aren't counted, often outweigh it.", "Where the asymmetry is near 1, Vzz's sign and axis say little.", "The remaining notes are on the crystal's structure and ground state.", "The crystal's relaxation began in space group R3 with 36 atoms in the primitive cell, and didn't keep that symmetry.", "The electrons with a U may settle in several states, and this is the lowest that a search found in this cell."]}, "run_times": {"this_property": ["r²SCAN+U single point with electric field gradients (36 atoms, 120 k-points, spin-polarised): 3.7 min on 16 vCPUs (AMD EPYC).", "r²SCAN+U single point (36 atoms, 120 k-points, spin-polarised): 4.2 min on 16 vCPUs (AMD EPYC).", "Together these used 2.1 vCPU-hours."]}}